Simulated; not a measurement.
{"formula": "KLiYF5", "space_group": "P2_1/c", "property": "point defect", "of": {"defect": "interstitial H"}, "method": {"name": "r²SCAN supercell at one k-point, searched from several starting structures in PBEsol, relaxed in VASP, given its energies by single points in our DFT code, corrected for its size, and set against HSE06's band edges", "program": "VASP 6.6.1 for the supercells' structures, with our DFT code for their energies, our DFT code for the band edges and the permittivity, and pydefect 0.10.1 for the correction", "known_error": "Hydrogen's levels were 0.07 eV from measured ones on average in eight semiconductors, though in wide gaps it came out deep where a shallow state is also seen; formation energies were 0.5 eV off for Schottky and Frenkel pairs, nearly all in halides, and a like calculation of neutral oxygen vacancies was 0.8 eV off. All those tests but the oxygen vacancies' had VASP's energies for the supercells, and not our DFT code's. The cells weren't relaxed again in our DFT code, which would usually change the energies only slightly."}, "notes": ["Charges from +1 to −1 were calculated, in a supercell of 96 atoms whose images lie 10.6 Å apart. There, at one mean-value k-point, away from Γ, VASP relaxed eleven defect structures with PBEsol, and then, with r²SCAN, the best at each charge that the defect held. A relaxation stops, often at its first step in the second functional, once it is predicted to gain under 4 meV more in the first or 8 meV in the second, and that gain is counted. One that runs out of steps may have up to 50 meV left. The size correction (after Kumagai and Oba) uses a static permittivity of 6.5 to 6.7 by axis.", "Only its likeliest places were calculated, so a lower one may have been missed. Only the nearest neighbours are listed, so longer bonds may be left out. HSE06 often makes so wide a gap too narrow, by a few tenths of an eV or, in the widest, by over 2 eV, so levels may lie further from one edge or both than is given, and one just inside the true gap may be missed. The edges' error also passes into the formation energies of charged states, and of those with a shallow or localised carrier.", "The remaining notes are on the crystal's structure and ground state.", "The gap of a halide in r²SCAN is typically 25 to 35% too narrow, by our tests."], "structure": {"cell": {"a": 6.447, "b": 11.697, "c": 6.269, "beta": 113.58}, "sites": [["K", "4e", 0.0551, 0.1508, 0.0408], ["Li", "4e", 0.4394, 0.745, 0.5391], ["Y", "4e", 0.3176, 0.5026, 0.18], ["F", "4e", 0.044, 0.5095, 0.8249], ["F", "4e", 0.276, 0.6966, 0.2218], ["F", "4e", 0.2908, 0.175, 0.7834], ["F", "4e", 0.3345, 0.5331, 0.549], ["F", "4e", 0.4619, 0.1058, 0.4627]], "relaxed_in": "r²SCAN", "starting_structure": "a measured one from the Crystallography Open Database"}, "values": {"host_band_gap_eV": 9.56, "stable_charges": [1, -1], "transition_levels": [{"charges": "+1/-1", "above_valence_band_eV": 6.17, "below_conduction_band_eV": 3.39}], "formation_energy_with_fermi_level_at_valence_band_top_eV": {"+1": -3.54, "0": 3.35, "-1": 8.81}, "formation_energy_with_fermi_level_in_mid_gap_eV": 1.24, "growth_for_these_energies": {"favours_the_defect": "most", "chemical_potentials_from_elements_at_0_K_eV": {"H": -0.71}, "in_equilibrium_with": ["H₂ gas at 1000 K and 1 bar"]}}, "ground_state": {"method": "r²SCAN", "program": "our DFT code", "energy_above_hull_meV_per_atom": 0, "magnetic_order": "none"}, "notes_on_the_results": {"notes": ["Aligned by the mean electrostatic potential, HSE06's valence-band top lies 1.06 eV below r²SCAN's, and its conduction-band bottom 0.31 eV above r²SCAN's, whose gap is 8.19 eV with the supercell's settings. Unless it is said below, a deep level stays put while those edges move, so its depth changes by that edge's shift.", "The formation energies and levels are from single points in our DFT code with r²SCAN, at the same k-point, on the structures that VASP relaxed: the perfect cell's and the defect's at charges of +1, 0 and −1. The elements' energies are our DFT code's too, as the chemical potentials are. The structures, the spins and the orbitals that decide which states count are VASP's. So are r²SCAN's own gap and band edges above.", "The level (+1/−1) takes more than one electron at once (negative U), and there the charge 0 lies 0.72 eV higher.", "At a charge of +1, it has 2 F at 1.12 to 1.16 Å. At a charge of −1, it has 2 Y at 2.17 to 2.29 Å, 4 F at 2.34 to 2.56 Å and 2 K at 2.50 to 2.70 Å, and one F atom has moved 0.9 Å away from it.", "H₂ is taken as no richer than at 1000 K and 1 bar, and all else is at 0 K. Steam and hydrogen's other gaseous compounds are counted only as solids at 0 K, so in a crystal that hydrogen reduces easily the true formation energy is higher. With the Fermi level less than 3.54 eV above the valence-band top, or less than 0.76 eV below the conduction-band bottom, its energy is below zero, so it would form until it had pushed the Fermi level back."]}, "run_times": {"this_property": ["Our DFT code, r²SCAN single point (32 atoms, 24 k-points): 24 s on 4 vCPUs (Intel Xeon).", "Our DFT code, HSE06 single point with band energies (32 atoms, 12 k-points, bands at 3 k-points): 2.0 min on 16 vCPUs (Intel Xeon).", "Our DFT code, r²SCAN single point with band energies (32 atoms, 48 k-points, bands at 4 k-points): 14 s on 16 vCPUs (Intel Xeon).", "Our DFT code, r²SCAN DFPT Γ-point phonons, permittivity and Born charges with their ground state (32 atoms, 24 k-points, further k-points of its own for the field's response): 87 s on 16 vCPUs (AMD EPYC).", "pydefect, finite-size charge corrections, 11 runs: 2 to 3 s each on 4 vCPUs (AMD EPYC), summing to 24 s.", "Our DFT code, r²SCAN single point, 4 runs (1 k-point): from 45 s (96 atoms) to 2.4 min (97 atoms, spin-polarised) on 4 vCPUs (Intel Xeon), summing to 5.8 min.", "Its runs, timed or not, include those on the perfect crystal, and any on an element, but not those behind its hull of competing phases."]}}